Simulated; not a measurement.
{"formula": "Y3InO6", "space_group": "Cmc2_1", "property": "spontaneous polarisation and its reversal", "method": {"name": "r²SCAN, by the Berry phase along a path from a relaxed non-polar structure, at 0 K", "program": "The DFT code, with our own scripts for that structure, the path, the branch and the barrier", "known_error": "In our tests on 22 ferroelectric phases, the polarisation at 0 K was typically 28% from the one measured at finite temperature and usually too high, by half or more in all five with barriers under 5 meV per atom. At worst it was 6.6 times the measured one in SrBi₂Ta₂O₉ and 3.5 times in Sn₂P₂S₆, or 1.9 and 2.3 times other published values, which we took up only after seeing those misses. No measurement tests the barrier or the field."}, "notes": ["The polarisation is the change from the reference, a non-polar structure halfway to the reversed crystal, on the one branch that the Berry phase follows over 7 points of a path from there to the crystal, which are interpolated and not relaxed. It is the charge that this route carries, and one that moves other atoms, or turns whole molecules, can give another size or the opposite sign.", "The reference was relaxed with its symmetry held, and is given with its own axes, origin and order of sites.", "The reference is the top of the path. Another route could be easier.", "Of six far references that were found, DFT was given only the two that a learned potential, PET-OMat, chose after relaxing each itself. No value here is the potential's.", "References were sought only in the crystal's primitive cell. An antipolar order that needs a larger cell wasn't tried, and could lie far lower, even below the crystal.", "Beside a near reference, a far one is taken for the top of the polar well only where a firm path with a low barrier leads to it.", "The remaining notes are on the crystal's structure and ground state.", "The gap in r²SCAN is typically 20 to 30% too narrow, by our tests."], "caution": "Some of these results are doubtful; see the notes after them.", "structure": {"cell": {"a": 8.9, "b": 11.124, "c": 5.56}, "sites": [["Y", "4a", 0, 0.1009, 0], ["Y", "8b", 0.1969, 0.3927, 0.0539], ["In", "4a", 0, 0.3209, 0.5692], ["O", "4a", 0, 0.2806, 0.2146], ["O", "4a", 0, 0.4756, 0.7862], ["O", "8b", 0.1608, 0.0187, 0.2756], ["O", "8b", 0.1637, 0.2349, 0.7743]], "relaxed_in": "r²SCAN", "starting_structure": "a calculated one from the Alexandria database"}, "values": {"spontaneous_polarisation_μC_per_cm2": 24.8, "switching_barrier_upper_bound_meV_per_atom": 83.9, "polar_well_depth_upper_bound_meV_per_atom": 83.9, "ideal_switching_field_upper_bound_MV_per_cm": 130, "its_components_along_the_axes_μC_per_cm2": {"c": 24.8}, "quanta_between_branches_μC_per_cm2": {"c": 32.4}, "shifts_along_the_polarisation_Å": {"Y1": -0.09, "Y2": 0.21, "In": 0.29, "O1": -0.33, "O2": 0.11, "O3": 0.05, "O4": 0.06}, "reference_band_gap_eV": 1.58, "reference_energy_above_the_crystal_meV_per_atom": 83.9, "reference_structure": {"space_group": "P2_1/m", "cell": {"a": 6.785, "b": 5.628, "c": 7.304, "beta": 103.43}, "sites": [["Y", "2e", 0.0972, 0.25, 0.394], ["Y", "2e", 0.224, 0.25, 0.8937], ["Y", "2e", 0.6003, 0.25, 0.3968], ["In", "2e", 0.7215, 0.25, 0.8891], ["O", "2a", 0, 0, 0], ["O", "2b", 0.5, 0, 0], ["O", "4f", 0.1651, 0.006, 0.6533], ["O", "4f", 0.3362, 0.5074, 0.3382]]}}, "ground_state": {"method": "r²SCAN", "program": "dft", "energy_above_hull_meV_per_atom": 57, "magnetic_order": "none"}, "notes_on_the_results": {"notes": ["The shifts of the crystal's sites run from the reference to the crystal, and are measured from the mean of the O atoms. The largest shift in any direction is 0.91 Å, of O.", "The ideal field comes from the path's steepest slope of the energy against the polarisation, with the whole crystal turning over at once. That is 3.3 times the path's mean slope, against 1.5 in a simple double well. Much of it may therefore arise because the points between the ends aren't relaxed. Real crystals switch at far lower fields, by moving the walls between domains, if they don't break down first.", "The path has a gap at every point that was calculated.", "Another reference, in space group C2/c, lies 114 meV per atom above the crystal. Its unrelaxed path's barrier is 114 meV per atom. It gives the same polarisation.", "Another reference, in space group C2/c, lies 98.9 meV per atom above the crystal. Its unrelaxed path's barrier is 240 meV per atom. By that route the polarisation would be 23.8 μC/cm² along −c, since other atoms end in other places, and so more or less charge is carried across the crystal.", "The search went on to far references, which take a large shear, or a shift of over 1.2 Å for some atom or 0.56 Å as a root mean square. Their paths' values are printed only for comparison, since a real crystal may well not switch by so long a route.", "A far one, in space group P-1, lies 58.4 meV per atom above the crystal. Its unrelaxed path's barrier is 321 meV per atom, and it carries 24.8 μC/cm².", "A far one, in space group P2_1/c, lies 4.4 meV per atom above the crystal. Its unrelaxed path's barrier is 437 meV per atom, and it carries 72.3 μC/cm².", "The remaining notes are on the crystal's structure and ground state.", "Another structure of this formula, one built by analogy in space group R-3, lies 49 meV per atom below the crystal."]}, "run_times": {"this_property": ["r²SCAN relaxation, 8 runs (20 atoms, 36 k-points): from 6 s (2 steps) to 23 s (12 steps) on 16 vCPUs (Intel Xeon), summing to 1.7 min.", "r²SCAN single point, 5 runs (20 atoms): from 8 s (150 k-points) to 20 s (140 k-points) on 16 vCPUs, summing to 68 s.", "r²SCAN single point with band energies, 6 runs (20 atoms, 36 k-points): from 6 s (bands at 78 k-points) to 21 s (bands at 100 k-points) on 16 vCPUs, summing to 80 s.", "r²SCAN single point with band energies, 5 runs (20 atoms, 36 k-points): from 13 s (bands at 5 k-points) to 23 s (bands at 15 k-points) on 4 vCPUs (Intel Xeon), summing to 88 s.", "r²SCAN single point with Berry-phase polarisation, 22 runs (20 atoms): from 11 s to 24 s (both of those: 150 k-points) on 16 vCPUs (Intel Xeon), summing to 6.5 min.", "r²SCAN single point with Berry-phase polarisation, 18 runs (20 atoms): from 25 s (80 k-points) to 72 s (150 k-points) on 4 vCPUs (Intel Xeon), summing to 13 min.", "The learned potential PET-OMat, screening of polarisation-switching paths (20 atoms, 6 paths): 38 s on 4 vCPUs (AMD EPYC).", "Together these used 3.9 vCPU-hours."]}}